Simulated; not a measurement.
{"property": "core-level binding energies and their shifts (XPS)", "surface": "TiN(111), with a full layer of O in the places of the next N, and H on one O in three", "species": "SiMe2(NMe2)2 (bis(dimethylamino)dimethylsilane), after a reaction on the surface. It has become C6H19N2Si (with H from the slab, with no bond to the surface). Within the slab 1 O–H bond opened.", "structure_from": "r²SCAN+rVV10 in our DFT code relaxed it, after a search with a learned potential. That search was for the whole adsorbate and met this product on the way, so other products may lie lower, and the barrier to it wasn't calculated. In that functional it lies at -1.27 eV from the clean slab and the free adsorbate.", "series": ["Core levels of the products of the adsorption of SiMe2(NMe2)2 on the metals, nitrides and oxides that meet in selective deposition, changing the surface", "Core levels of the products of the adsorption of SiMe2(NMe2)2 on TiN(111), changing how the surface is ended"], "slab": "The slab was cut from the bulk crystal, with 7 atomic layers, of which 4 are Ti. The lowest 3 are held at the bulk's places. A held layer of O covers its back. Here its cell has 48 Ti, 38 N, 24 O, 22 H, Si and 6 C in all, on 0.93 nm², which makes 1.08 of the added species per nm². The full, ordered layer is an idealised ending.", "definition": "A binding energy is the energy that takes one electron out of that atom's core shell, with the other electrons relaxed and the nuclei held, as in the main line of an X-ray photoelectron spectrum (XPS). It counts from the Fermi level. For a shift from a gas, the clean face's work function is added. A shift is this line less the other, so that a positive one is a higher binding energy. Its initial-state part is the change in the depth of the shell's Kohn–Sham level without a hole, and its final-state part is the rest, which is negative where the hole is better screened. Satellites, multiplets and vibrations are left out.", "method": "Plane-wave PAW DFT in VASP 6.6.1, in r²SCAN, RPBE and PBEsol, all on that one structure, with a cutoff of 450 eV, real-space projectors, Gaussian smearing of 0.15 eV, a shifted 3×3 mesh, and the Coulomb kernel cut off across the vacuum. The PAW files are Ti_sv, N_GW, O, H, Si_GW and C. Each energy is the difference of two self-consistent total energies, with and without the hole (ΔSCF). The hole is spherical and has no spin, and the rest of the core is frozen. The runs have no spin. The electron goes to the Fermi level. Our own classical correction, for a charge and its mirror image with the calculated dipole, takes out the repulsion of the hole's periodic images. Charges are Bader's, from critic2, and count the hole's own. They're only a rough guide to a shift, since a hole makes its atom's basin swell, and the border between two atoms of one element moves easily. So a species' gain of Bader electrons overstates what the hole draws from the slab, most of all where its atom is bonded to the surface. A bond here is a distance within about 0.4 Å of the sum of two covalent radii. For H that is 0.3 Å, so a line's fragment may be named without an H that bridges to the surface.", "scale": "The calculation gives only differences, so each functional is made to match one measured line of each element, which no shift depends on: Si 2p3/2 at 107.1 eV in SiH4 gas (our estimate from the 107.3 eV that Ozaki et al., 2016 give for Si 2p, which we take for the doublet's centre); N 1s at 405.52 eV in NH3 gas (as given by Jana and Herbert, 2023); C 1s at 290.84 eV in CH4 gas (as given by Wang and Chong, 2025); O 1s at 539.9 eV in H2O gas (as given by Ozaki et al., 2016); Ti 2p3/2 at 453.8 eV from the Fermi level in titanium (as given by the X-Ray Data Booklet).", "known_errors": "Our lab check was on faces of metals, clean and with atoms or small molecules. r²SCAN missed 19 measured shifts of the substrate's own top atoms by 0.07 eV on average, or 20% of their mean size (RPBE by 0.06 eV and PBEsol by 0.06 eV), and by 0.1 at most, and had the right sign in 15 of the 15 of 0.2 eV or more. It missed 34 binding energies by 0.20 eV on average, or 0.05% (RPBE by 0.26 eV and PBEsol by 0.27 eV), and by 0.7 at most. In a change of those from one species or surface to another it missed by 0.29 eV, or 23% of the changes' mean size. That met our own marks. It had no case like this one, with such a species on this sort of substrate, so these values' errors may be larger. The scale of Ti is set in a metallic crystal, and carries over to other materials less well. On such scales r²SCAN's binding energies of gases were off from measurements by -0.1 to +0.1 eV for Sn, -1.2 to -0.3 eV for Ti, -1.1 to -0.3 eV for Cr, +0.3 to +0.4 eV for Fe and +0.2 to +0.9 eV for Co (at most 0.3%), and no other element was tested. A distance between such a line and another element's has that error too, and shifts between like compounds should be surer. On the molecules by which we chose the PAW files, r²SCAN's shifts differed on average from those of all-electron PySCF, whose whole core relaxes, by 0.18 eV for Si (7%; 6 molecules; 0.11 eV in the final-state part alone), 0.04 eV for N (1%; 8 molecules; 0.02 eV in the final-state part alone), 0.05 eV for C (1%; 10 molecules; 0.03 eV in the final-state part alone), 0.03 eV for O (2%; 8 molecules; 0.05 eV in the final-state part alone) and 0.09 eV for Ti (3%; 3 molecules; 0.10 eV in the final-state part alone). In tests on Al, Cu or Ru, a line moved by 0.02 eV on average and 0.07 at most with the holes twice as far apart, at the same coverage (6 holes, in PBEsol); by 0.01 eV on average and 0.02 at most with a finer k-mesh (6 holes, in PBEsol); by 0.04 eV on average and 0.14 at most with a cutoff of 600 eV and exact projectors (6 holes, in r²SCAN). At the top of a tall species the holes' distance moved one by 0.11 eV. No thicker slab of a metal was tested. No shift of a surface species from a free molecule was checked against measurements, and such a one also has the error of the face's vacuum level. The lines are for this coverage, and include the field of the species in the other cells. In three PBEsol tests outside metals, a quarter of the coverage moved a line by 0.14 to 0.37 eV, or 14 to 27% of the species' change to the vacuum level. A line also depends on its structure: bonds 0.02 Å shorter moved one molecule's Hf 4f by 0.22 eV.", "substrate": {"about": "Its own lines are of a hole in a supercell of 128 atoms of the bulk crystal, at the slab's calculated lattice. The scales' crystals have lattices of their own, so even a pure metal's line can differ a little from the one that sets its scale.", "binding_energy_eV": {"Ti 2p3/2": {"r²SCAN": 454.73, "RPBE": 454.75, "PBEsol": 454.76}, "N 1s": {"r²SCAN": 397.22, "RPBE": 397.22, "PBEsol": 397.43}}, "clean_face's_work_function_eV": {"r²SCAN": 3.48, "RPBE": 3.35, "PBEsol": 3.56}, "work_function_with_the_species_in_r²SCAN_eV": 1.85}, "lines": [{"line": "Si 2p3/2", "atom": "Si1", "which_is": "Si in C6H19N2Si (which has no bond to the surface), bonded to 2 N and 2 C", "atoms_like_it_with_itself": 1, "bond_lengths_ang": {"N": [1.7, 1.85], "C": [1.84, 1.87]}, "height_over_the_clean_face's_outermost_heavy_atom_ang": 3.6, "doubt": "With a hole in every cell the work function is under 2 eV, so the species probably draws too many electrons. In one such test, putting the holes twice as far apart cut those by 30%, and the line by 0.11 eV. The hole draws much of an electron from the slab, although its species has no bond to the surface. That state may be weak in a spectrum, whose main line would then lie higher.", "binding_energy_eV": {"r²SCAN": 103.38, "RPBE": 103.11, "PBEsol": 103.14}, "shifts": [{"from": "free SiMe2(NMe2)2's Si bonded to 2 N and 2 C", "eV": {"r²SCAN": 0.92, "RPBE": 0.61, "PBEsol": 0.79}, "initial-state_part_in_r²SCAN_eV": 2.06, "final-state_part_in_r²SCAN_eV": -1.14}], "in_r²SCAN": {"bader_charge_without_and_with_the_hole_e": [2.91, 2.31], "species'_gain_of_bader_electrons_with_the_hole": 0.63, "correction_for_the_hole's_images_already_included_eV": 0.0}}, {"line": "N 1s", "atom": "N2", "which_is": "N in C6H19N2Si (which has no bond to the surface), bonded to H, 2 C and Si", "atoms_like_it_with_itself": 1, "bond_lengths_ang": {"H": [1.1], "C": [1.49, 1.49], "Si": [1.85]}, "hydrogen_bonds": ["donated to O, 1.50 Å from the H"], "height_over_the_clean_face's_outermost_heavy_atom_ang": 2.5, "doubt": "With a hole in every cell the work function is under 2 eV, so the species probably draws too many electrons. In one such test, putting the holes twice as far apart cut those by 30%, and the line by 0.11 eV. The hole draws much of an electron from the slab, although its species has no bond to the surface. That state may be weak in a spectrum, whose main line would then lie higher.", "binding_energy_eV": {"r²SCAN": 402.1, "RPBE": 401.93, "PBEsol": 402.0}, "shifts": [{"from": "the substrate's own line", "eV": {"r²SCAN": 4.88, "RPBE": 4.71, "PBEsol": 4.57}, "initial-state_part_in_r²SCAN_eV": 2.62, "final-state_part_in_r²SCAN_eV": 2.26}, {"from": "free SiMe2(NMe2)2's N bonded to 2 C and Si", "eV": {"r²SCAN": 1.93, "RPBE": 1.67, "PBEsol": 1.75}, "initial-state_part_in_r²SCAN_eV": 3.31, "final-state_part_in_r²SCAN_eV": -1.38}], "in_r²SCAN": {"bader_charge_without_and_with_the_hole_e": [-1.45, -1.31], "species'_gain_of_bader_electrons_with_the_hole": 0.53, "correction_for_the_hole's_images_already_included_eV": -0.01}}, {"line": "C 1s", "atom": "C3", "which_is": "C in C6H19N2Si (which has no bond to the surface), bonded to 3 H and N", "atoms_like_it_with_itself": 1, "bond_lengths_ang": {"H": [1.09, 1.1, 1.1], "N": [1.46]}, "height_over_the_clean_face's_outermost_heavy_atom_ang": 2.7, "doubt": "With a hole in every cell the work function is under 2 eV, so the species probably draws too many electrons. In one such test, putting the holes twice as far apart cut those by 30%, and the line by 0.11 eV. The hole draws much of an electron from the slab, although its species has no bond to the surface. That state may be weak in a spectrum, whose main line would then lie higher.", "binding_energy_eV": {"r²SCAN": 287.2, "RPBE": 287.0, "PBEsol": 287.01}, "shifts": [{"from": "free SiMe2(NMe2)2's C bonded to 3 H and N", "eV": {"r²SCAN": -0.36, "RPBE": -0.61, "PBEsol": -0.45}, "initial-state_part_in_r²SCAN_eV": 1.11, "final-state_part_in_r²SCAN_eV": -1.47}], "in_r²SCAN": {"bader_charge_without_and_with_the_hole_e": [0.3, -0.82], "species'_gain_of_bader_electrons_with_the_hole": 0.61, "correction_for_the_hole's_images_already_included_eV": -0.01}}, {"line": "C 1s", "atom": "C4", "which_is": "C in C6H19N2Si (which has no bond to the surface), bonded to 3 H and N", "atoms_like_it_with_itself": 3, "bond_lengths_ang": {"H": [1.09, 1.09, 1.09], "N": [1.49]}, "height_over_the_clean_face's_outermost_heavy_atom_ang": 2.6, "doubt": "With a hole in every cell the work function is under 2 eV, so the species probably draws too many electrons. In one such test, putting the holes twice as far apart cut those by 30%, and the line by 0.11 eV. The hole draws much of an electron from the slab, although its species has no bond to the surface. That state may be weak in a spectrum, whose main line would then lie higher.", "binding_energy_eV": {"r²SCAN": 287.59, "RPBE": 287.4, "PBEsol": 287.38}, "shifts": [{"from": "free SiMe2(NMe2)2's C bonded to 3 H and N", "eV": {"r²SCAN": 0.04, "RPBE": -0.21, "PBEsol": -0.08}, "initial-state_part_in_r²SCAN_eV": 1.6, "final-state_part_in_r²SCAN_eV": -1.56}], "in_r²SCAN": {"bader_charge_without_and_with_the_hole_e": [0.28, -0.84], "species'_gain_of_bader_electrons_with_the_hole": 0.61, "range_of_the_like_atoms'_initial-state_shifts_from_this_one_eV": [0.0, 0.08], "correction_for_the_hole's_images_already_included_eV": 0.0}}, {"line": "N 1s", "atom": "N5", "which_is": "N in C6H19N2Si (which has no bond to the surface), bonded to 2 C and Si", "atoms_like_it_with_itself": 1, "bond_lengths_ang": {"C": [1.45, 1.46], "Si": [1.7]}, "height_over_the_clean_face's_outermost_heavy_atom_ang": 3.7, "doubt": "With a hole in every cell the work function is under 2 eV, so the species probably draws too many electrons. In one such test, putting the holes twice as far apart cut those by 30%, and the line by 0.11 eV. The hole draws much of an electron from the slab, although its species has no bond to the surface. That state may be weak in a spectrum, whose main line would then lie higher.", "binding_energy_eV": {"r²SCAN": 400.79, "RPBE": 400.56, "PBEsol": 400.75}, "shifts": [{"from": "the substrate's own line", "eV": {"r²SCAN": 3.57, "RPBE": 3.34, "PBEsol": 3.32}, "initial-state_part_in_r²SCAN_eV": 1.09, "final-state_part_in_r²SCAN_eV": 2.48}, {"from": "free SiMe2(NMe2)2's N bonded to 2 C and Si", "eV": {"r²SCAN": 0.61, "RPBE": 0.31, "PBEsol": 0.5}, "initial-state_part_in_r²SCAN_eV": 1.78, "final-state_part_in_r²SCAN_eV": -1.17}], "in_r²SCAN": {"bader_charge_without_and_with_the_hole_e": [-1.58, -1.35], "species'_gain_of_bader_electrons_with_the_hole": 0.64, "correction_for_the_hole's_images_already_included_eV": 0.0}}, {"line": "C 1s", "atom": "C6", "which_is": "C in C6H19N2Si (which has no bond to the surface), bonded to 3 H and Si", "atoms_like_it_with_itself": 1, "bond_lengths_ang": {"H": [1.09, 1.09, 1.09], "Si": [1.84]}, "height_over_the_clean_face's_outermost_heavy_atom_ang": 2.8, "doubt": "With a hole in every cell the work function is under 2 eV, so the species probably draws too many electrons. In one such test, putting the holes twice as far apart cut those by 30%, and the line by 0.11 eV. The hole draws much of an electron from the slab, although its species has no bond to the surface. That state may be weak in a spectrum, whose main line would then lie higher.", "binding_energy_eV": {"r²SCAN": 285.91, "RPBE": 285.76, "PBEsol": 285.81}, "shifts": [{"from": "free SiMe2(NMe2)2's C bonded to 3 H and Si", "eV": {"r²SCAN": -0.18, "RPBE": -0.44, "PBEsol": -0.27}, "initial-state_part_in_r²SCAN_eV": 1.3, "final-state_part_in_r²SCAN_eV": -1.48}], "in_r²SCAN": {"bader_charge_without_and_with_the_hole_e": [-0.83, -1.51], "species'_gain_of_bader_electrons_with_the_hole": 0.65, "correction_for_the_hole's_images_already_included_eV": 0.0}}, {"line": "C 1s", "atom": "C7", "which_is": "C in C6H19N2Si (which has no bond to the surface), bonded to 3 H and Si", "atoms_like_it_with_itself": 1, "bond_lengths_ang": {"H": [1.09, 1.09, 1.09], "Si": [1.87]}, "height_over_the_clean_face's_outermost_heavy_atom_ang": 5.2, "doubt": "The hole draws much of an electron from the slab, although its species has no bond to the surface. That state may be weak in a spectrum, whose main line would then lie higher.", "binding_energy_eV": {"r²SCAN": 286.38, "RPBE": 286.15, "PBEsol": 286.25}, "shifts": [{"from": "free SiMe2(NMe2)2's C bonded to 3 H and Si", "eV": {"r²SCAN": 0.29, "RPBE": -0.05, "PBEsol": 0.18}, "initial-state_part_in_r²SCAN_eV": 1.92, "final-state_part_in_r²SCAN_eV": -1.63}], "in_r²SCAN": {"bader_charge_without_and_with_the_hole_e": [-0.71, -1.55], "species'_gain_of_bader_electrons_with_the_hole": 0.86, "correction_for_the_hole's_images_already_included_eV": 0.0}}, {"line": "O 1s", "atom": "O8", "which_is": "surface O bonded to 3 Ti", "atoms_like_it_with_itself": 1, "bond_lengths_ang": {"Ti": [2.03, 2.03, 2.04]}, "hydrogen_bonds": ["accepted from N, 1.50 Å from the H"], "height_over_the_clean_face's_outermost_heavy_atom_ang": -0.1, "doubt": "With a hole in every cell the work function is under 2 eV, so the species probably draws too many electrons. In one such test, putting the holes twice as far apart cut those by 30%, and the line by 0.11 eV.", "binding_energy_eV": {"r²SCAN": 530.45, "RPBE": 530.32, "PBEsol": 530.52}, "in_r²SCAN": {"bader_charge_without_and_with_the_hole_e": [-1.28, -0.83], "correction_for_the_hole's_images_already_included_eV": -0.01}}], "agreement_of_the_functionals": {"shifts_whose_sign_they_agree_on": 7, "shifts_whose_sign_they_disagree_on": 0, "other_shifts_within_0.1_eV_of_zero_in_one_or_more": 2, "their_mean_span": "0.28 eV, or 20% of the shifts' mean size"}, "clean_face's_top_atoms'_binding_energies_in_r²SCAN_eV": ["O bonded to H and 3 Ti, 0.0 Å deep: 532.67", "N bonded to 6 Ti, 2.3 Å deep: 397.35", "O bonded to 3 Ti, 0.1 Å deep: 530.14"], "structure": {"about": "In Å, with z along the outward normal. The atoms with lines are numbered, and the rest of the species and the slab's nearest atoms follow.", "cell_ang": [[10.347, 0.0, 0.0], [-5.174, 8.961, 0.0], [0.0, 0.0, 26.0]], "atoms": ["Si1 0.00 0.00 0.00", "N2 -1.27 -0.82 -1.08", "C3 2.51 -0.86 -0.84", "C4 -2.63 -0.24 -0.93", "N5 1.40 -0.96 0.10", "C6 0.34 1.65 -0.75", "C7 -0.82 0.09 1.67", "O8 -0.91 -0.64 -3.64", "H -1.02 -0.68 -2.14", "H -0.58 2.22 -0.91", "H 1.00 2.22 -0.09", "H 0.82 1.54 -1.73", "H -0.08 0.36 2.43", "H -1.30 -0.84 1.99", "H -1.59 0.87 1.68", "C 1.54 -2.09 0.99", "H 2.61 -1.77 -1.44", "H 2.35 -0.04 -1.54", "H 3.45 -0.69 -0.29", "H 1.56 -3.04 0.43", "H 0.71 -2.14 1.70", "H 2.47 -2.03 1.56", "C -1.31 -2.29 -0.91", "H -3.00 -0.42 0.08", "H -3.28 -0.71 -1.66", "H -2.60 0.83 -1.15", "H -1.55 -2.54 0.13", "H -0.35 -2.71 -1.19", "H -2.07 -2.69 -1.58", "Ti -0.04 -2.15 -4.67", "Ti -0.04 0.86 -4.67", "Ti -2.66 -0.64 -4.69", "O 1.67 0.85 -3.66", "H 4.29 -0.64 -2.61", "O 1.66 -2.14 -3.66", "O -3.49 -2.13 -3.65", "O -3.50 0.85 -3.67", "O -0.91 -3.63 -3.67", "H 1.65 3.82 -2.60", "O -0.92 2.33 -3.67", "N 0.80 -0.64 -5.89", "N -1.77 0.84 -5.90", "N -1.77 -2.13 -5.89", "O 4.27 -0.64 -3.57", "O 1.67 3.83 -3.56", "Ti 2.46 -0.64 -4.71", "Ti -2.60 -3.56 -4.71", "O -0.92 5.33 -3.67", "Ti -0.91 -0.64 -7.09", "H -3.51 3.83 -2.61", "Ti -2.59 2.27 -4.71", "Ti 2.57 2.27 -4.70"]}, "run_times": ["the ground state of a slab in VASP, in PBEsol and then RPBE and then r²SCAN (139 atoms): 4,465 s on 16 vCPUs (AMD EPYC).", "a core hole of a slab in VASP, in PBEsol and then RPBE and then r²SCAN, 8 runs (139 atoms): 2,264 to 5,351 s each on 16 vCPUs (AMD EPYC, Intel Xeon)."]}